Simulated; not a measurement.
{"formula": "FeMoTe2", "space_group": "P3m1", "property": "magnetic ground state among collinear orders", "method": {"name": "r²SCAN+rVV10", "program": "dft", "known_error": "On insulators without a U in our tests, it told rightly whether a magnet has a net moment or is an antiferromagnet in 124 of 135, missed measured ordered moments by 0.4 μB on average, and gave an order to 9 of 22 that really have none. Its competing phases and elements may have used any of our builds. Put on one zero, their energies agreed within 0.13 meV per atom in nine of ten, but about one magnetic run in fifty ended in another state."}, "notes": ["The moments are spins alone, and a site's is that within a sphere whose radius is about 0.4 of its atom's shortest bond.", "The values with spin–orbit coupling rest on a further run, with no atom moved and the spins started along c. All the others leave it out.", "r²SCAN's large moments can open a gap in a chalcogenide or pnictide of Fe, Co or Ni that is really a metal, as FeSe is, though a real gap may also be over twice as wide.", "r²SCAN puts the magnetic metals Cr, Fe and Co too low in energy beside many of their compounds, so this crystal's energy above the hull may be too high."], "caution": "Some of these results are doubtful; see the notes after them.", "values": {"magnetic_order": "antiferromagnetic", "kind_of_order_is_decided_in_this_method": true, "net_moment_μB_per_formula_unit": 0.0, "site_moments_μB": {"Fe": [1.41, -1.41], "Mo": [0.1, -0.1]}, "with_spin_orbit": {"sizes_of_spin_moments_μB": {"Fe": 1.4}}, "without_it_on_the_same_k_points": {"sizes_of_spin_moments_μB": {"Fe": 1.41}}}, "structure": {"cell": {"a": 3.934, "c": 6.931}, "sites": [["Fe", "1a", 0, 0, 0], ["Mo", "1b", "1/3", "2/3", 0.117], ["Te", "1a", 0, 0, 0.3609], ["Te", "1c", "2/3", "1/3", 0.8295]], "relaxed_in": "r²SCAN+rVV10", "starting_structure": "a calculated one from the Alexandria database"}, "ground_state": {"method": "r²SCAN+rVV10", "program": "dft", "energy_above_hull_meV_per_atom": 174}, "notes_on_the_results": {"notes": ["Spins are opposed in 2/3 of the Fe–Fe pairs at 3.93 Å. The spins form alternating (100) layers, 3.4 Å apart.", "This is the lowest state found from seven collinear starts. With the two compared states relaxed and with the full k-points, this state lies 33 meV per Fe below the state without moments.", "In its magnetic order, a distortion strains the crystal by up to 0.9% and shifts atoms by up to 0.02 Å, which is averaged out in the structure that is given."]}}